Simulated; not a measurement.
{"formula": "V3W4Mo", "space_group": "P4/mmm", "property": "orbital make-up of the electronic states", "method": {"name": "r²SCAN, with Löwdin's projections of the states", "program": "our DFT code", "known_error": "In our tests on 61 crystals, our DFT code and VASP agreed within 0.05 eV on a centre and 1 point on a share nine times in ten, but another choice of orbitals often changes a share by 10 to 60% of itself, and typically moves a centre by 0.1 eV, or by 0.3 for an early metal's d and 0.7 for a metal's p."}, "notes": ["Our DFT code projects the states on free atoms' orbitals, made orthogonal by Löwdin's method, and our own script averages over energy, so counts and shares are approximate.", "A shell's centre is the mean energy of the middle 80% of its filled states, over all its element's atoms, and its marks are the means around their 10% and 90% points. Its count includes its share of the bonds, so a formally empty shell has one too.", "Energies are from the Fermi level, and states are counted down to −17 eV. A shell may have gaps between its marks, so its centre is a mean and needn't be a level. Weight in a distant band can pull a mark far out, and the centre too.", "Densities of states are of both spins, and are converged to about 5%, except beside narrow peaks and in dips. Those at the Fermi level are averaged over about 0.1 eV, so beside a steep edge they take in its tail.", "The rest of the states lies in shells that aren't named, such as most elements' outer s, or in no orbital, as between the atoms. Most metals' empty p shells aren't projected on, so their neighbours' counts and shares take in part of that weight.", "These states are calculated without spin–orbit coupling, which would split W 5d."], "structure": {"cell": {"a": 3.091, "c": 12.357}, "sites": [["V", "1a", 0, 0, 0], ["V", "2g", 0, 0, 0.247], ["W", "2h", 0.5, 0.5, 0.1238], ["W", "2h", 0.5, 0.5, 0.3712], ["Mo", "1b", 0, 0, 0.5]], "relaxed_in": "r²SCAN", "starting_structure": "a calculated one from the Alexandria database"}, "values": {"filled_shells": {"V 3d": {"electrons_per_atom": 3.9, "centre_eV": -1.67, "lower_mark_eV": -3.8, "upper_mark_eV": -0.4}, "W 5d": {"electrons_per_atom": 5.0, "centre_eV": -2.36, "lower_mark_eV": -4.3, "upper_mark_eV": -0.7}, "Mo 4d": {"electrons_per_atom": 5.3, "centre_eV": -2.8, "lower_mark_eV": -4.9, "upper_mark_eV": -0.9}}, "states_at_the_fermi_level_per_eV_per_atom": 0.53, "mean_states_per_eV_per_atom_in_ranges_from_the_fermi_level": {"−1.5 to 0 eV": 1.24, "−0.3 to 0 eV": 0.71, "0 to 0.3 eV": 0.47, "0 to 1.5 eV": 0.52}, "shares_at_the_fermi_level_percent": {"V 3d": 39, "W 5d": 34, "Mo 4d": 6, "the rest": 20}, "states_at_the_fermi_level_per_eV_per_atom_of_its_element": {"V 3d": 0.56, "W 5d": 0.36, "Mo 4d": 0.27}}, "ground_state": {"method": "r²SCAN", "program": "our DFT code", "energy_above_hull_meV_per_atom": 20, "magnetic_order": "none"}, "notes_on_the_results": {"notes": ["Within 1.5 eV of the Fermi level the density of states, per eV and atom and averaged over about 0.1 eV, is highest (1.58) at −0.95 eV. It stays above half of that from −2.83 to −0.23 eV, which reaches beyond those 1.5 eV. Within 1.5 eV of the Fermi level it is lowest (0.36) at +0.35 eV."]}, "run_times": {"this_property": ["Our DFT code, r²SCAN single point with density of states (8 atoms, 363 k-points, 2,646-point k-mesh for the density of states): 13 s on 16 vCPUs (AMD EPYC)."]}}